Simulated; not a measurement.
{"formula": "Sc6Co2Sn", "space_group": "Immm", "property": "Bader charges", "method": {"name": "r²SCAN, with Bader's analysis of the density", "program": "our DFT code", "known_error": "In our tests on over 100 crystals, our DFT code's and VASP's mean charges of an element differed by 0.01 e in the median, and by about 0.3 e at most, in perchlorates, where our DFT code's match a calculation with all the electrons."}, "notes": ["Sites are numbered by element in the order of the structure's list, and are given only where an element's atoms differ by 0.05 e or more.", "A Bader charge is not an oxidation state: in a salt it's usually smaller, and in an alloy it also counts how the atoms share the space.", "Our own script averages the atoms' charges, and gives any maximum of the density on a bond between two like atoms of a non-metal or metalloid to those atoms.", "Electrons between the atoms, as in an electride, count as an atom's unless the density has a maximum there.", "The values leave out spin–orbit coupling.", "The remaining notes are on the crystal's structure and ground state.", "r²SCAN puts the magnetic metals Cr, Fe and Co too low in energy beside many of their compounds, so one that has been made can seem unstable, most of all where that element is among its competing phases."], "caution": "The crystal's structure or ground state is in some doubt; see the notes after the results.", "values": {"mean_charges_e": {"Sc": 1.17, "Co": -2.36, "Sn": -2.29}, "charges_of_unlike_sites_e": {"Sc1": 0.98, "Sc2": 1.28, "Sc3": 1.25, "Co1": -2.33, "Co2": -2.4, "Sn1": -2.49, "Sn2": -2.09}, "mean_basin_volumes_Å3": {"Sc": 14.8, "Co": 26.5, "Sn": 40.0}}, "structure": {"cell": {"a": 8.831, "b": 8.931, "c": 9.215}, "sites": [["Sc", "8l", 0, 0.2847, 0.2354], ["Sc", "8m", 0.1922, 0, 0.176], ["Sc", "8n", 0.2842, 0.3128, 0], ["Co", "4g", 0, 0.1545, 0], ["Co", "4i", 0, 0, 0.3814], ["Sn", "2b", 0, 0.5, 0.5], ["Sn", "2d", 0.5, 0, 0.5]], "relaxed_in": "r²SCAN", "starting_structure": "a calculated one from the Alexandria database"}, "ground_state": {"method": "r²SCAN", "program": "our DFT code", "energy_above_hull_meV_per_atom": 17, "magnetic_order": "ferrimagnetic", "kind_of_order_is_decided_in_this_method": false}, "notes_on_the_results": {"notes": ["The remaining notes are on the crystal's structure and ground state.", "The magnetic order is undecided, since the lowest states are too close to rank with confidence. DFT often gives a metal weak moments that the real one lacks, so this one's may not be real."]}, "run_times": {"this_property": ["Our DFT code, r²SCAN single point with Bader charges (18 atoms, 256 k-points, spin-polarised): 2.3 min on 16 vCPUs (AMD EPYC)."]}}